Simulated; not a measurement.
{"formula": "W4MoCr5", "space_group": "P4/mmm", "property": "Bader charges", "method": {"name": "r²SCAN, with Bader's analysis of the density", "program": "our DFT code", "known_error": "In our tests on over 100 crystals, our DFT code's and VASP's mean charges of an element differed by 0.01 e in the median, and by about 0.3 e at most, in perchlorates, where our DFT code's match a calculation with all the electrons."}, "notes": ["A Bader charge is not an oxidation state: in a salt it's usually smaller, and in an alloy it also counts how the atoms share the space.", "Our own script averages the atoms' charges, and gives any maximum of the density on a bond between two like atoms of a non-metal or metalloid to those atoms.", "Electrons between the atoms, as in an electride, count as an atom's unless the density has a maximum there.", "The values leave out spin–orbit coupling.", "The remaining notes are on the crystal's structure and ground state.", "r²SCAN puts the magnetic metals Cr, Fe and Co too low in energy beside many of their compounds, so one that has been made can seem unstable, most of all where that element is among its competing phases."], "caution": "The crystal's structure or ground state is in some doubt; see the notes after the results.", "values": {"mean_charges_e": {"W": -0.25, "Mo": -0.13, "Cr": 0.23}, "mean_basin_volumes_Å3": {"W": 16.6, "Mo": 15.6, "Cr": 10.8}}, "structure": {"cell": {"a": 3.008, "c": 15.052}, "sites": [["W", "2g", 0, 0, 0.1998], ["W", "2g", 0, 0, 0.4], ["Mo", "1a", 0, 0, 0], ["Cr", "1d", 0.5, 0.5, 0.5], ["Cr", "2h", 0.5, 0.5, 0.0996], ["Cr", "2h", 0.5, 0.5, 0.2999]], "relaxed_in": "r²SCAN", "starting_structure": "a calculated one from the Alexandria database"}, "ground_state": {"method": "r²SCAN", "program": "our DFT code", "energy_above_hull_meV_per_atom": 154, "magnetic_order": "ferrimagnetic", "kind_of_order_is_decided_in_this_method": false}, "notes_on_the_results": {"notes": ["The remaining notes are on the crystal's structure and ground state.", "The magnetic order is undecided, since the lowest states are too close to rank with confidence. DFT often gives a metal weak moments that the real one lacks, so this one's may not be real.", "Spin–orbit coupling takes the ground state's largest spin moment from 0.41 to 0.23 μB."]}, "run_times": {"this_property": ["Our DFT code, r²SCAN single point with Bader charges (10 atoms, 676 k-points, spin-polarised): 40 s on 16 vCPUs (AMD EPYC)."]}}